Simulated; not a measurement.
{"formula": "Tm9Fe10Ge10", "space_group": "Immm", "property": "orbital make-up of the electronic states", "method": {"name": "r²SCAN, with Löwdin's projections of the states", "program": "our DFT code", "known_error": "In our tests on 61 crystals, our DFT code and VASP agreed within 0.05 eV on a centre and 1 point on a share nine times in ten, but another choice of orbitals often changes a share by 10 to 60% of itself, and typically moves a centre by 0.1 eV, or by 0.3 for an early metal's d and 0.7 for a metal's p."}, "notes": ["Our DFT code projects the states on free atoms' orbitals, made orthogonal by Löwdin's method, and our own script averages over energy, so counts and shares are approximate.", "A shell's centre is the mean energy of the middle 80% of its filled states, over all its element's atoms, and its marks are the means around their 10% and 90% points. Its count includes its share of the bonds, so a formally empty shell has one too.", "Energies are from the Fermi level, and states are counted down to −12 eV, or −17 for Tm 5d, Ge 4s and Ge 4p. A shell may have gaps between its marks, so its centre is a mean and needn't be a level. Weight in a distant band can pull a mark far out, and the centre too.", "Densities of states are of both spins, and are converged to about 5%, except beside narrow peaks and in dips. Those at the Fermi level are averaged over about 0.1 eV, so beside a steep edge they take in its tail.", "The rest of the states lies in shells that aren't named, such as most elements' outer s, or in no orbital, as between the atoms. Most metals' empty p shells aren't projected on, so their neighbours' counts and shares take in part of that weight.", "The d shell of Tm is wide enough to take in part of the neighbours' states, so its weight in the filled states and at the Fermi level can be too high.", "The remaining notes are on the crystal's structure and ground state.", "Tm is calculated as trivalent, with its 4f electrons held in the core, so their moment and levels are left out. Its PAW file is pslibrary's, regenerated with an added f projector that was set by agreement with VASP.", "r²SCAN puts the magnetic metals Cr, Fe and Co too low in energy beside many of their compounds, so one that has been made can seem unstable, most of all where that element is among its competing phases.", "r²SCAN can give a metal moments that are too large, or that the real one lacks, and can choose the wrong order."], "structure": {"cell": {"a": 5.426, "b": 13.271, "c": 14}, "sites": [["Tm", "2a", 0, 0, 0], ["Tm", "4g", 0, 0.2849, 0], ["Tm", "4j", 0.5, 0, 0.306], ["Tm", "8l", 0, 0.1464, 0.3662], ["Fe", "4j", 0.5, 0, 0.0916], ["Fe", "16o", 0.2451, 0.3576, 0.3451], ["Ge", "4f", 0.2478, 0.5, 0], ["Ge", "4h", 0, 0.3255, 0.5], ["Ge", "4i", 0, 0, 0.2146], ["Ge", "8l", 0, 0.2905, 0.2024]], "relaxed_in": "r²SCAN", "starting_structure": "a calculated one from the Materials Project"}, "values": {"filled_shells": {"Tm 5d": {"electrons_per_atom": 2.2, "centre_eV": -2.53, "lower_mark_eV": -7.7, "upper_mark_eV": -0.5}, "Fe 3d": {"electrons_per_atom": 6.7, "centre_eV": -2.69, "lower_mark_eV": -4.4, "upper_mark_eV": -0.8}, "Ge 4s": {"electrons_per_atom": 1.3, "centre_eV": -9.07, "lower_mark_eV": -10.4, "upper_mark_eV": -5.0}, "Ge 4p": {"electrons_per_atom": 3.2, "centre_eV": -3.05, "lower_mark_eV": -5.5, "upper_mark_eV": -1.0}}, "states_at_the_fermi_level_per_eV_per_atom": 0.48, "mean_states_per_eV_per_atom_in_ranges_from_the_fermi_level": {"−1.5 to 0 eV": 0.76, "−0.3 to 0 eV": 0.43, "0 to 0.3 eV": 0.57, "0 to 1.5 eV": 0.63}, "shares_at_the_fermi_level_percent": {"Fe 3d": 51, "Tm 5d": 29, "Ge 4p": 12, "Ge 4s": 1, "the rest": 7}, "states_at_the_fermi_level_per_eV_per_atom_of_its_element": {"Tm 5d": 0.44, "Fe 3d": 0.7, "Ge 4s": 0.013, "Ge 4p": 0.17}}, "ground_state": {"method": "r²SCAN", "program": "our DFT code", "energy_above_hull_meV_per_atom": 38, "magnetic_order_without_4f_moments": "antiferromagnetic"}, "notes_on_the_results": {"notes": ["Within 1.5 eV of the Fermi level the density of states, per eV and atom and averaged over about 0.1 eV, is highest (1.13) at −0.90 eV. Within 1.5 eV of the Fermi level it is lowest (0.41) at −0.25 eV."]}, "run_times": {"this_property": ["Our DFT code, r²SCAN single point with density of states (58 atoms, 63 k-points, 300-point k-mesh for the density of states, spin-polarised): 22 min on 16 vCPUs (AMD EPYC)."]}}